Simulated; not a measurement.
{"formula": "Na6CdF12", "space_group": "R-3", "property": "magnetic ground state among collinear orders", "method": {"name": "r²SCAN", "program": "dft", "known_error": "On oxides and halides that come out as metals without a U in our tests, it told rightly whether a magnet has a net moment or is an antiferromagnet in 25 of 44, and gave moments to 32 of 38 that have no magnetic order. Its competing phases and elements may have used any of our builds. Put on one zero, their energies agreed within 0.13 meV per atom in nine of ten, but about one magnetic run in fifty ended in another state."}, "notes": ["The moments are spins alone, and a site's is that within a sphere whose radius is about 0.4 of its atom's shortest bond.", "A label such as F1 counts that element's sites, in the structure's order.", "r²SCAN can give a metal moments that are too large, or that the real one lacks, and can choose the wrong order."], "caution": "Some of these results are doubtful; see the notes after them.", "values": {"magnetic_order": "ferromagnetic", "kind_of_order_is_decided_in_this_method": false, "net_moment_μB_per_formula_unit": 4.0, "magnetisation_T": 0.18, "site_moments_μB": {"Cd": 0.19, "F1": 0.14, "F2": 0.49}, "spin_polarisation_at_fermi_level_percent": -100, "whole_band_gap_of_the_insulating_spin_eV": 6.53, "list_of_orders": [{"order": "parallel spins", "energy_meV_per_magnetic_atom": 0}, {"order": "spins opposed in 2/3 of the F2–F2 pairs at 2.99 Å and 2/3 at 3.81 Å", "energy_meV_per_magnetic_atom": 1.7}, {"order": "spins opposed in 1/3 of the F2–F2 pairs at 2.99 Å and 2/3 at 3.81 Å", "energy_meV_per_magnetic_atom": 14.0}, {"order": "spins opposed in all of the F2–F2 pairs at 2.99 Å and none at 3.81 Å", "energy_meV_per_magnetic_atom": 15.1}]}, "structure": {"cell": {"a": 10.039, "c": 9.133}, "sites": [["Na", "18f", 0.0569, 0.4706, 0.3193], ["Cd", "3a", 0, 0, 0], ["F", "18f", 0.0478, 0.2058, 0.8883], ["F", "18f", 0.0813, 0.2481, 0.3889]], "relaxed_in": "r²SCAN", "starting_structure": "a calculated one from the Alexandria database"}, "ground_state": {"method": "r²SCAN", "program": "dft", "energy_above_hull_meV_per_atom": 47}, "notes_on_the_results": {"notes": ["By their coarse meshes of k-points, the list's energies can be several meV off.", "The polarisation is averaged over about 0.1 eV, and is negative since it favours the minority spin.", "The magnetic order is undecided, since the lowest states are too close to rank with confidence. One of them has a net moment of 2.0 μB per formula unit, and the values are for another.", "This is the lowest state found from 15 collinear starts. The list's distances and energies, per magnetic atom, are from rougher runs with fewer k-points, on the structure relaxed from parallel spins. With the full k-points, and relaxed only where that promised a gain, the best other state lies 1.6 meV per magnetic atom higher. The list leaves out further states, from +13.9 up. The atoms that count as magnetic here are half of the F.", "The ground state's Fermi level lies about 0.2 eV below a gap of about 0.3 eV, with 1 hole between them for every 19 atoms. It is a half-metal, with its gap in the majority spin. The crystal's carriers and moments are those of holes in its anions' p bands. A functional without exact exchange spreads such holes too far, and so can a hybrid on the same symmetric structure. A real crystal would probably trap them, on single anions or in bonds between two, and not be a magnetic metal."]}}